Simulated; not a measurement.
{"fragment": "cyclo[CH2CH2CH2CHCH]", "formula": "C5H8", "face": "CoSi₂(110)", "about": "Part of a network of reactions for the thermal atomic layer deposition of CoSi2 on itself. The slab was cut from the crystal at rev-vdW-DF2's lattice (a = 5.349 Å), and is 7.6 Å thick, with its lowest 60% of atoms held and Co and Si outermost. In rev-vdW-DF2 its surface energy is 16% above that of the lowest face that was tried, (111), at chemical potentials midway between those of the film's equilibria with its two neighbouring solids. In rev-vdW-DF2's tests of this slab with Cl, CO and an adatom, a finer k-mesh than the energies' moved an energy of adsorption by up to 0.03 eV (1.8%), a wider cell (where the site was the same) by 0.02 eV (1.3%), and more held layers by 0.03 eV (1.8%), where the percentages are of those energies' mean size.", "method": "Plane-wave PAW DFT. rev-vdW-DF2 made the structures and vibrations, from starts that learned potentials proposed, and r²SCAN+rVV10, optB88-vdW and RPBE are single points on those structures. optB88-vdW is close kin to rev-vdW-DF2, so their agreement shows little, and RPBE has no dispersion, so it binds large fragments too weakly. A star marks what is adsorbed. Each fragment is alone in its cell on a clean face, where a film that grows is crowded and rough. Energies are electronic, with no zero-point energy unless they say so. The slab is Co30Si60, with its lowest 54 atoms held, in a cell of 1.21 nm² by 25 Å, with a dipole correction. Its k-mesh is 2×2 shifted for structures and 3×3 shifted for energies, which are extrapolated from a Gaussian smearing of 0.2 eV. Each energy had a search for lower electronic states. rev-vdW-DF2's also tested for a magnet, and the other methods have spin only where it found one. Free molecules and solids were relaxed in rev-vdW-DF2 too, in cells and meshes of their own, and each method has one cutoff for them and the slab. Atoms count as bonded within 1.22 times the sum of their covalent radii plus 0.1 Å, and hollows of different stacking aren't told apart. Wavenumbers are with the slab held still, so by the reduced mass the stretch of a bond to one of its atoms is too low, by up to about half where that atom is much the lighter.", "search": "The learned potential PET-MAD relaxed 112 starts, which were made by docking it at random sites. It then tried 96 changes to the lowest. Another learned potential relaxed 144 more starts. DFT relaxed 5 of the proposed structures.", "known_errors": ["Against 9 binding energies of H, O and small molecules on Ru, Rh and Ir, derived from measurements, the mean absolute error was 0.33 eV (29% of the mean size) in rev-vdW-DF2, 0.49 (43%) in r²SCAN+rVV10, 0.33 (29%) in optB88-vdW and 0.29 (25%) in RPBE. In rev-vdW-DF2, all of them were too strong. RPBE's error is mostly that of NH₃ and two alkanes, which it binds too weakly or not at all. In rev-vdW-DF2, 7 differences between them of over 0.2 eV (0.61 on average) were 25% off, and 100% had the right sign. So rev-vdW-DF2 missed our pass mark (0.2 eV and 25%, with differences under 50% off and 85% right in sign). Trends between faces are barely tested. No measured case had a halogen, a precursor or a large ligand, or was on Mo or a compound.", "A random 75 early fragments were searched again, about three times as hard and from another seed. In rev-vdW-DF2 that found a state over 0.1 eV lower (3% of a mean formation energy) in 6 of them, by at most 0.8 eV. The larger ones among them had had about 50 to 65 starts on PET-MAD, where later ones have 112."], "first_starts_that_became_something_else_on_PET-MAD": {"cyclo[CCH2CH2CH2CH]* + H*": 3}, "adsorption_energy_eV": {"reaction": "cyclo[CH2CH2CH2CHCH](g) → cyclo[CH2CH2CH2CHCH]*", "rev-vdW-DF2": -1.38, "r²SCAN+rVV10": -1.55, "optB88-vdW": -1.49, "RPBE": -0.44, "range": "1.11 eV, 91% of their mean size (0.17 eV without RPBE)", "signs": "agree"}, "formation_energy_eV": {"reaction": "5 CH4(g) → cyclo[CH2CH2CH2CHCH]* + 6 H2(g)", "rev-vdW-DF2": 3.43, "r²SCAN+rVV10": 3.88, "optB88-vdW": 3.31, "RPBE": 4.93, "range": "1.62 eV, 42% of their mean size (0.57 eV without RPBE)", "signs": "agree"}, "desorption": {"about": "Whole, by detailed balance with an ideal gas, assuming that every collision sticks with no barrier, on 15 sites a nm². It may react sooner. The adsorbate's atoms vibrate harmonically on a rigid slab, with imaginary modes and those under 50 cm⁻¹ raised to that, which understates the entropy of what is loosely bound.", "°C": [200, 300, 400], "rev-vdW-DF2_zero_point_change_on_adsorbing_eV": 0.04, "free_energy_of_adsorption_at_10_Pa_eV": {"rev-vdW-DF2": [0.0, 0.29, 0.56], "r²SCAN+rVV10": [-0.16, 0.12, 0.4], "optB88-vdW": [-0.1, 0.18, 0.46]}, "log10_rate_constant_per_s": {"rev-vdW-DF2": [4.0, 6.5, 8.1], "r²SCAN+rVV10": [2.3, 5.0, 6.9], "optB88-vdW": [2.9, 5.5, 7.3], "range": [1.7, 1.5, 1.2]}, "unbound_at_this_structure_or_too_weakly_bound_for_a_rate_in": ["RPBE"]}, "in_rev-vdW-DF2": {"bonded": "C to 1 Si (×2)", "bonds_to_the_slab_Å": {"C1–Si(s)": [1.93], "C3–Si(s)": [1.93]}, "own_bonds_Å": {"C1–C3": 1.56, "C3–C5": 1.55, "C5–C8": 1.53, "C1–C11": 1.54, "C8–C11": 1.53}, "bader_charge_e": -1.16, "bader_charges_e": {"C1": -0.61, "C3": -0.61, "C5": 0.03, "C8": 0.04, "C11": 0.03}, "work_function_eV": {"clean": 5.09, "with_it": 4.63}, "largest_move_of_a_slab_atom_Å": 0.36, "wavenumbers_cm-1": "56 66 146 183 248 260 405 505 576 692 835 850 880 897 910 967 997 1018 1049 1058 1139 1177 1184 1228 1245 1274 1277 1281 1422 1429 1440 2868 2884 2892 2918 2934 2987 2988 2991", "poses_and_their_eV_above_it_on_the_structures_mesh": [["C to 1 Si (×2)", 0.0], ["C to 1 Si (×2)", 0.03], ["C to 1 Si (×2)", 0.06], ["C to 1 Co (×2)", 0.41]], "structure_Å": "C1 0.00 0.00 1.81; H2 0.63 -0.81 2.21; C3 -1.49 -0.45 1.80; H4 -1.55 -1.51 2.11; C5 -2.22 0.44 2.84; H6 -3.00 -0.11 3.38; H7 -2.70 1.30 2.35; C8 -1.09 0.95 3.75; H9 -0.80 0.17 4.47; H10 -1.38 1.85 4.32; C11 0.06 1.21 2.77; H12 1.04 1.31 3.25; H13 -0.14 2.15 2.22; Si(s) 0.65 0.32 0.02; Si(s) -2.22 -0.44 0.02"}, "run_times": ["a search for a fragment's poses with the learned potential PET-MAD (103 atoms): 1,005 s on 16 vCPUs (AMD EPYC).", "relaxations with a learned potential, and not DFT (103 atoms): 24 s on one shared H100.", "rev-vdW-DF2 relaxation of a slab, 6 runs (90 to 103 atoms): 25 to 321 s each on 16 vCPUs (AMD EPYC, Intel Xeon).", "rev-vdW-DF2 single point on a slab, with a search for lower electronic states, 3 runs (90 to 103 atoms): 59 to 494 s each on 16 vCPUs (AMD EPYC, Intel Xeon).", "r²SCAN+rVV10 single point on a slab, with a search for lower electronic states, 2 runs (90 to 103 atoms): 132 to 234 s each on 16 vCPUs (AMD EPYC, Intel Xeon).", "optB88-vdW single point on a slab, with a search for lower electronic states, 2 runs (90 to 103 atoms): 79 to 154 s each on 16 vCPUs (Intel Xeon).", "RPBE single point on a slab, with a search for lower electronic states, 2 runs (90 to 103 atoms): 38 to 99 s each on 16 vCPUs (AMD EPYC, Intel Xeon).", "rev-vdW-DF2 force constants of an adsorbate by finite differences in the DFT code, 3 runs (103 atoms): 473 to 848 s each on 16 vCPUs (AMD EPYC, Intel Xeon)."]}